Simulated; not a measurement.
{"formula": "TlBiS2", "space_group": "R-3m", "property": "point defect", "of": {"defect": "Sn on Bi's site"}, "method": {"name": "DD-RSH-CAM supercell at one k-point, with the atoms held where r²SCAN+rVV10 left them after a search in PBEsol, and corrected for its size", "program": "VASP 6.6.1, with our DFT code for the band gap and the permittivities, our DFT code for the step to the valence-band top, and pydefect 0.10.1 for the correction", "known_error": "Seventeen donors' levels were 0.19 eV from measured ones on average, but the six deeper than 0.1 eV were 0.4 off and the worst 1.7. Any check of this hybrid's levels against measurement, here or in the notes, used r²SCAN's step from the supercell's highest filled level to the valence-band top. None was repeated with the hybrid's own step, which is used here. That step is calculated in our DFT code, and is taken to be the same in VASP."}, "notes": ["Charges from +3 to −1 were calculated, in a supercell of 48 atoms whose images lie 11.3 Å apart. There, at one mean-value k-point, away from Γ, VASP relaxed 14 defect structures with PBEsol, and then, with r²SCAN+rVV10, the best at each charge that the defect held. A relaxation stops, often at its first step in the second functional, once it is predicted to gain under 4 meV more in the first or 8 meV in the second, and that gain is counted. One that runs out of steps may have up to 50 meV left. The size correction (after Kumagai and Oba) uses a static permittivity of 63 to 101 by axis.", "Only the nearest neighbours are listed, so longer bonds may be left out.", "The remaining notes are on the crystal's structure and ground state.", "The ground state's two gaps alone don't show whether spin–orbit coupling has inverted the bands.", "Without spin–orbit coupling, the gap in r²SCAN+rVV10 of a compound of Pb, Bi or Po can be far wider than the real one, as it is in PbTe and Bi₂Te₃.", "With spin–orbit coupling a gap in r²SCAN+rVV10 is usually too narrow, unless the bands are inverted, so it needn't be nearer the real one than the gap without."], "structure": {"cell": {"a": 4.095, "c": 22.098}, "sites": [["Tl", "3a", 0, 0, 0], ["Bi", "3b", 0, 0, 0.5], ["S", "6c", 0, 0, 0.2376]], "relaxed_in": "r²SCAN+rVV10", "starting_structure": "a measured one from the Crystallography Open Database"}, "values": {"host_band_gap_eV": 0.68, "stable_charges": [1, -1], "transition_levels": [{"charges": "+1/-1", "above_valence_band_eV": 0.52, "below_conduction_band_eV": 0.16}]}, "ground_state": {"method": "r²SCAN+rVV10", "program": "our DFT code", "energy_above_hull_meV_per_atom": 0, "magnetic_order": "none"}, "notes_on_the_results": {"notes": ["VASP then ran DD-RSH-CAM on three of the defect's structures and on the perfect cell, with the atoms held. Those are the states that were stable in r²SCAN or might become so, and the hybrid hasn't tested any other charge. The valence-band top is the perfect cell's highest level, moved by DD-RSH-CAM's own step from its k-point to the true top, and the gap of 0.7 eV is DD-RSH-CAM's by our DFT code. These values leave out spin–orbit coupling, which narrows the ground state's gap by 0.52 eV. The step from the perfect cell's highest filled level to the valence-band top is 0.62 eV, by two DD-RSH-CAM runs in our DFT code on r²SCAN+rVV10's structures: the perfect supercell at its one k-point, and the crystal's own cell on a k-mesh. Having only one k-point shifts that level, usually downwards through the exact exchange, and counting the step from it cancels that error. DD-RSH-CAM's share of exact exchange falls from 100% at short range to 8% at long range, which is the inverse of the crystal's electronic permittivity, and is half way between at 0.4 Å.", "As the Fermi level rises through the gap, the defect's charge goes from +1 to −1. (+1/−1) lies 0.52 eV above the valence-band top and 0.16 eV below the conduction-band bottom. It takes more than one electron at once (negative U), and there the charge 0 lies 0.16 eV higher by a hydrogen-like estimate.", "Counting from the valence-band top, the study from r²SCAN+rVV10's energies, in HSE06's gap of 0.8 eV, has (+1/−1) at 0.55 eV. That puts (+1/−1) 0.28 eV below HSE06's conduction-band bottom.", "At a charge of −1, it has 6 S at 2.88 Å, where Bi had 6 S at 2.84 Å. At a charge of +1, it has 6 S at 2.62 Å, where Bi had 6 S at 2.84 Å."]}, "run_times": {"this_property": ["Our DFT code, r²SCAN DFPT permittivity and Born charges with their ground state (4 atoms, 392 k-points, further k-points of its own for the field's response): 15 s on 16 vCPUs (AMD EPYC).", "Our DFT code, RPA@r²SCAN dielectric matrix at one q-point with its ground state (4 atoms, 4 k-points, 960 empty bands, 150 eV screening cutoff): 5 s on 16 vCPUs (Intel Xeon).", "Our DFT code, DD-RSH-CAM single point (4 atoms, 196 k-points): 25 s on 16 vCPUs (Intel Xeon).", "Our DFT code, DD-RSH-CAM's screened stand-in single point with band energies (4 atoms, 196 k-points, bands at 1 k-point): 29 s on 16 vCPUs (AMD EPYC).", "Our DFT code, r²SCAN single point, 2 runs (4 atoms): 3 s (100 k-points) and 3 s (392 k-points) on 4 vCPUs (AMD EPYC).", "Our DFT code, r²SCAN single point with band energies, 2 runs (4 atoms, 256 k-points): 3 s (bands at 14 k-points) and 5 s (bands at 150 k-points) on 4 vCPUs (AMD EPYC).", "Our DFT code, HSE06 single point with band energies (4 atoms, 196 k-points, bands at 1 k-point): 44 s on 16 vCPUs (Intel Xeon).", "Our DFT code, r²SCAN single point with band energies (4 atoms, 196 k-points, bands at 4 k-points): 7 s on 4 vCPUs (Intel Xeon).", "Our DFT code, r²SCAN DFPT Γ-point phonons, permittivity and Born charges with their ground state (4 atoms, 392 k-points, further k-points of its own for the field's response): 30 s on 16 vCPUs (Intel Xeon).", "Our DFT code, r²SCAN DFPT Γ-point phonons with their ground state (4 atoms, 1,728 k-points): 38 s on 16 vCPUs (Intel Xeon).", "pydefect, finite-size charge corrections, 17 runs: 2 to 5 s each on 4 vCPUs, summing to 43 s.", "Our DFT code, DD-RSH-CAM single point of the perfect supercell for the step to the valence-band top (48 atoms, 1 k-point): 29 s on 16 vCPUs (Intel Xeon).", "Our DFT code, DD-RSH-CAM single point with band edges for the step to the valence-band top (4 atoms, 196 k-points): 18 s on 16 vCPUs (Intel Xeon).", "Its runs, timed or not, include those on the perfect crystal, and the semilocal search for the defect's structures."]}}